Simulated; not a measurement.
{"formula": "InSbSe", "space_group": "Cm", "property": "band gap", "method": {"name": "HSE06, without phonons or spin–orbit coupling, but for the values that name the coupling", "program": "dft", "known_error": "In our tests on 150 semiconductors to which it gave 1 to 4 eV, HSE06 missed the measured gap by 0.3 eV on average, and was up to about 1 eV too narrow in ionic ones."}, "notes": ["HSE06's band edges were sought on its k-mesh, at points where the ground state's bands lie at or near their edges, and where its own levels pointed to a narrower gap. So a place that symmetry doesn't fix is usually taken from those bands, and is only rough.", "The change that spin–orbit coupling makes to the gap is from HSE06 made self-consistent with it.", "In our tests on 16 gaps under 4 eV, HSE06 with the coupling was 0.2 eV narrower than measured on average, and it can be 1 eV narrower in an ionic crystal.", "Coordinates of k are in the reciprocal axes of the conventional cell."], "structure": {"cell": {"a": 12.872, "b": 4.129, "c": 7.381, "beta": 115.65}, "sites": [["In", "2a", 0, 0, 0], ["In", "2a", 0.2273, 0, 0.6477], ["Sb", "2a", 0.2315, 0, 0.0343], ["Sb", "2a", 0.8854, 0, 0.2563], ["Se", "2a", 0.4497, 0, 0.7414], ["Se", "2a", 0.6363, 0, 0.4209]], "relaxed_in": "r²SCAN+rVV10", "starting_structure": "a calculated one from the Alexandria database"}, "values": {"band_gap_eV": 1.1, "gap_type": "indirect", "valence_top_at": "near k = (0.54, 0, −0.11)", "conduction_bottom_at": "near k = (0.59, 0, 0.08)", "least_direct_gap_eV": 1.29, "least_direct_gap_at": "near k = (0.67, 0, −0.07)", "band_gap_with_spin_orbit_eV": 1.01, "least_direct_gap_with_spin_orbit_eV": 1.19}, "ground_state": {"method": "r²SCAN+rVV10", "program": "dft", "energy_above_hull_meV_per_atom": 31, "band_gap_eV": 0.84, "band_gap_with_spin_orbit_eV": 0.76, "magnetic_order": "none"}, "notes_on_the_results": {"notes": ["At their nearest, the two edges' k-points lie 0.19 Å⁻¹ apart."]}, "run_times": {"this_property": ["HSE06 single point with band energies, 2 runs (6 atoms): 15 s (30 k-points, bands at 3 k-points) and 36 s (108 k-points, bands at 9 k-points) on 16 vCPUs (AMD EPYC).", "HSE06+SOC single point with band energies (6 atoms, 30 k-points, bands at 3 k-points): 1.9 min on 16 vCPUs (AMD EPYC).", "Together these used 44 vCPU-minutes."]}}